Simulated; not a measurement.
{"material": "amorphous Y₂O₃ on GaN", "family": "amorphous insulators on GaN and silicon carbide", "design": {"channel": "GaN", "host": "Y", "guest": null, "share": 0.1, "nitrogen": 0}, "what": "one periodic stack of amorphous Y₂O₃ and GaN(0001), with two interfaces", "formula": "Ga120Y42H18N120O72", "method": "Quenched from the melt with the learned potential PET-MAD, and partly relaxed in r²SCAN with the channel's inner planes held. The barriers use this stack's line-up, HSE06 edges for the channel, and dielectric-dependent PBE0 edges for the vibrating glass. The channel is two mirrored halves, whose backs are capped with hydrogen and face each other across a gap.", "check_against_measurements": {"summary": "Barriers for holes were compared with 18 photoemission values from three groups, mostly of simple oxides on GaN. A change of insulator within one group's values was 0.63 eV off, against 1.03 eV for predicting no change, but among the metal oxides alone it was hardly better than predicting no change. Barriers for electrons failed the same check (1.6 eV off, no better than no change), and oxynitrides, the interface's own dipole and the other properties are unchecked.", "properties": {"barrier for holes": {"bar": "missed, with an error in a change of 0.63 eV, where 0.5 was allowed and predicting no change gives 1.03", "least_change_taken_as_resolved": "0.65 eV"}}, "failed": {"barrier for electrons": "an error in a change of 1.63 eV, against a bar of 0.50 and 1.60 for predicting no change"}}, "caveats": ["The hybrid's gaps of these glasses can miss those of real films by about 2 eV either way. Silica's is 9.9 eV against a measured 8.9 (Afanas'ev and Stesmans, 2000), and MgO's barriers on GaN are 2.3 eV for holes and 0.1 for electrons, against a measured 1.2 and 2.8 (Supardan and colleagues, 2019)."], "caution": "Some of these results are doubtful; see the notes after them.", "quench_ps": 13.8, "barriers_ev": {"electrons": 1.178, "holes": 1.129}, "r2scan_gap_at_one_k_point_ev": 2.348, "largest_force_left_ev_angstrom": 0.042, "structure_from_learned_potential": {"lattice_angstrom": [[9.567, 5.524, 0.0], [-9.567, 5.524, 0.0], [0.0, 0.0, 47.967]], "sites_fractional": [["Ga", 0.9958, 0.5008, 0.5855], ["Ga", 0.1606, 0.8327, 0.5744], ["Ga", 0.9943, 0.0004, 0.5844], ["Ga", 0.1662, 0.3309, 0.5851], ["Ga", 0.3283, 0.6691, 0.583], ["Ga", 0.3296, 0.1655, 0.5876], ["Ga", 0.4965, 0.5013, 0.5869], ["Ga", 0.6602, 0.8335, 0.5851], ["Ga", 0.4982, 0.9989, 0.5848], ["Ga", 0.6662, 0.3348, 0.5873], ["Ga", 0.8298, 0.6664, 0.5852], ["Ga", 0.8359, 0.171, 0.5864], ["N", 0.1599, 0.6648, 0.5697], ["N", 0.3309, 0.0006, 0.5715], ["N", 0.1653, 0.1637, 0.5714], ["N", 0.3309, 0.5013, 0.5719], ["N", 0.4961, 0.8343, 0.5704], ["N", 0.4971, 0.3325, 0.5734], ["N", 0.663, 0.6662, 0.5719], ["N", 0.8281, 0.0015, 0.5717], ["N", 0.6653, 0.168, 0.5726], ["N", 0.8292, 0.4994, 0.5719], ["N", 0.9939, 0.8334, 0.5701], ["N", 0.001, 0.3366, 0.5718], ["Ga", 0.1657, 0.6635, 0.5291], ["Ga", 0.3362, 0.0034, 0.5299], ["Ga", 0.167, 0.1664, 0.5311], ["Ga", 0.3334, 0.4994, 0.5312], ["Ga", 0.5003, 0.8338, 0.5304], ["Ga", 0.5002, 0.3337, 0.5321], ["Ga", 0.6655, 0.6662, 0.5314], ["Ga", 0.8321, 0.0006, 0.5312], ["Ga", 0.6676, 0.1678, 0.5316], ["Ga", 0.8324, 0.4994, 0.5313], ["Ga", 0.996, 0.8333, 0.5293], ["Ga", 0.0001, 0.3333, 0.5313], ["N", 0.0, 0.5, 0.5174], ["N", 0.1667, 0.8333, 0.5174], ["N", 0.0, 0.0, 0.5174], ["N", 0.1667, 0.3333, 0.5174], ["N", 0.3333, 0.6667, 0.5174], ["N", 0.3333, 0.1667, 0.5174], ["N", 0.5, 0.5, 0.5174], ["N", 0.6667, 0.8333, 0.5174], ["N", 0.5, 0.0, 0.5174], ["N", 0.6667, 0.3333, 0.5174], ["N", 0.8333, 0.6667, 0.5174], ["N", 0.8333, 0.1667, 0.5174], ["Ga", 0.0, 0.5, 0.4766], ["Ga", 0.1667, 0.8333, 0.4766], ["Ga", 0.0, 0.0, 0.4766], ["Ga", 0.1667, 0.3333, 0.4766], ["Ga", 0.3333, 0.6667, 0.4766], ["Ga", 0.3333, 0.1667, 0.4766], ["Ga", 0.5, 0.5, 0.4766], ["Ga", 0.6667, 0.8333, 0.4766], ["Ga", 0.5, 0.0, 0.4766], ["Ga", 0.6667, 0.3333, 0.4766], ["Ga", 0.8333, 0.6667, 0.4766], ["Ga", 0.8333, 0.1667, 0.4766], ["N", 0.1667, 0.6667, 0.4633], ["N", 0.3333, 1.0, 0.4633], ["N", 0.1667, 0.1667, 0.4633], ["N", 0.3333, 0.5, 0.4633], ["N", 0.5, 0.8333, 0.4633], ["N", 0.5, 0.3333, 0.4633], ["N", 0.6667, 0.6667, 0.4633], ["N", 0.8333, 1.0, 0.4633], ["N", 0.6667, 0.1667, 0.4633], ["N", 0.8333, 0.5, 0.4633], ["N", 0.0, 0.8333, 0.4633], ["N", 1.0, 0.3333, 0.4633], ["Ga", 0.1667, 0.6667, 0.4225], ["Ga", 0.3333, 1.0, 0.4225], ["Ga", 0.1667, 0.1667, 0.4225], ["Ga", 0.3333, 0.5, 0.4225], ["Ga", 0.5, 0.8333, 0.4225], ["Ga", 0.5, 0.3333, 0.4225], ["Ga", 0.6667, 0.6667, 0.4225], ["Ga", 0.8333, 1.0, 0.4225], ["Ga", 0.6667, 0.1667, 0.4225], ["Ga", 0.8333, 0.5, 0.4225], ["Ga", 0.0, 0.8333, 0.4225], ["Ga", 1.0, 0.3333, 0.4225], ["N", 0.0, 0.5, 0.4092], ["N", 0.1667, 0.8333, 0.4092], ["N", 0.0, 0.0, 0.4092], ["N", 0.1667, 0.3333, 0.4092], ["N", 0.3333, 0.6667, 0.4092], ["N", 0.3333, 0.1667, 0.4092], ["N", 0.5, 0.5, 0.4092], ["N", 0.6667, 0.8333, 0.4092], ["N", 0.5, 0.0, 0.4092], ["N", 0.6667, 0.3333, 0.4092], ["N", 0.8333, 0.6667, 0.4092], ["N", 0.8333, 0.1667, 0.4092], ["Ga", 0.0, 0.5, 0.3684], ["Ga", 0.1667, 0.8333, 0.3684], ["Ga", 0.0, 0.0, 0.3684], ["Ga", 0.1667, 0.3333, 0.3684], ["Ga", 0.3333, 0.6667, 0.3684], ["Ga", 0.3333, 0.1667, 0.3684], ["Ga", 0.5, 0.5, 0.3684], ["Ga", 0.6667, 0.8333, 0.3684], ["Ga", 0.5, 0.0, 0.3684], ["Ga", 0.6667, 0.3333, 0.3684], ["Ga", 0.8333, 0.6667, 0.3684], ["Ga", 0.8333, 0.1667, 0.3684], ["N", 0.1667, 0.6667, 0.355], ["N", 0.3333, 1.0, 0.355], ["N", 0.1667, 0.1667, 0.355], ["N", 0.3333, 0.5, 0.355], ["N", 0.5, 0.8333, 0.355], ["N", 0.5, 0.3333, 0.355], ["N", 0.6667, 0.6667, 0.355], ["N", 0.8333, 1.0, 0.355], ["N", 0.6667, 0.1667, 0.355], ["N", 0.8333, 0.5, 0.355], ["N", 0.0, 0.8333, 0.355], ["N", 1.0, 0.3333, 0.355], ["H", 0.3333, 1.0, 0.3337], ["H", 0.1667, 0.1667, 0.3337], ["H", 0.3333, 0.5, 0.3337], ["H", 0.5, 0.8333, 0.3337], ["H", 0.6667, 0.6667, 0.3337], ["H", 0.6667, 0.1667, 0.3337], ["H", 0.8333, 0.5, 0.3337], ["H", 0.0, 0.8333, 0.3337], ["H", 1.0, 0.3333, 0.3337], ["Ga", 0.9987, 0.5007, 0.9997], ["Ga", 0.1697, 0.8348, 0.0005], ["Ga", 0.0007, 0.0002, 0.9987], ["Ga", 0.1683, 0.3328, 0.0011], ["Ga", 0.3349, 0.6652, 0.0085], ["Ga", 0.3359, 0.1644, 0.9987], ["Ga", 0.5032, 0.4996, 0.0009], ["Ga", 0.6711, 0.8355, 0.9983], ["Ga", 0.5, 0.0, 0.9983], ["Ga", 0.6644, 0.3302, 0.9995], ["Ga", 0.8333, 0.6663, 0.9998], ["Ga", 0.8387, 0.1722, 0.9956], ["N", 0.1669, 0.6654, 0.014], ["N", 0.3356, 0.0, 0.0137], ["N", 0.1682, 0.1648, 0.0128], ["N", 0.3359, 0.4989, 0.0148], ["N", 0.5032, 0.834, 0.0129], ["N", 0.4999, 0.3318, 0.0137], ["N", 0.6682, 0.6694, 0.0134], ["N", 0.8348, 0.0042, 0.0118], ["N", 0.6699, 0.1644, 0.0119], ["N", 0.8319, 0.4988, 0.0133], ["N", 0.0008, 0.8333, 0.0131], ["N", 0.0007, 0.3344, 0.0128], ["Ga", 0.1644, 0.6664, 0.0551], ["Ga", 0.3341, 0.0007, 0.0539], ["Ga", 0.167, 0.1654, 0.0536], ["Ga", 0.3337, 0.4978, 0.0555], ["Ga", 0.5033, 0.8363, 0.0545], ["Ga", 0.5, 0.3324, 0.054], ["Ga", 0.6673, 0.6675, 0.0539], ["Ga", 0.8342, 0.0017, 0.0529], ["Ga", 0.6682, 0.1667, 0.053], ["Ga", 0.8325, 0.4997, 0.0538], ["Ga", 0.9997, 0.8336, 0.0537], ["Ga", 0.9989, 0.3326, 0.0535], ["N", 0.0, 0.5, 0.0675], ["N", 0.1667, 0.8333, 0.0675], ["N", 0.0, 0.0, 0.0675], ["N", 0.1667, 0.3333, 0.0675], ["N", 0.3333, 0.6667, 0.0675], ["N", 0.3333, 0.1667, 0.0675], ["N", 0.5, 0.5, 0.0675], ["N", 0.6667, 0.8333, 0.0675], ["N", 0.5, 0.0, 0.0675], ["N", 0.6667, 0.3333, 0.0675], ["N", 0.8333, 0.6667, 0.0675], ["N", 0.8333, 0.1667, 0.0675], ["Ga", 0.0, 0.5, 0.1083], ["Ga", 0.1667, 0.8333, 0.1083], ["Ga", 0.0, 0.0, 0.1083], ["Ga", 0.1667, 0.3333, 0.1083], ["Ga", 0.3333, 0.6667, 0.1083], ["Ga", 0.3333, 0.1667, 0.1083], ["Ga", 0.5, 0.5, 0.1083], ["Ga", 0.6667, 0.8333, 0.1083], ["Ga", 0.5, 0.0, 0.1083], ["Ga", 0.6667, 0.3333, 0.1083], ["Ga", 0.8333, 0.6667, 0.1083], ["Ga", 0.8333, 0.1667, 0.1083], ["N", 0.1667, 0.6667, 0.1216], ["N", 0.3333, 1.0, 0.1216], ["N", 0.1667, 0.1667, 0.1216], ["N", 0.3333, 0.5, 0.1216], ["N", 0.5, 0.8333, 0.1216], ["N", 0.5, 0.3333, 0.1216], ["N", 0.6667, 0.6667, 0.1216], ["N", 0.8333, 1.0, 0.1216], ["N", 0.6667, 0.1667, 0.1216], ["N", 0.8333, 0.5, 0.1216], ["N", 0.0, 0.8333, 0.1216], ["N", 1.0, 0.3333, 0.1216], ["Ga", 0.1667, 0.6667, 0.1624], ["Ga", 0.3333, 1.0, 0.1624], ["Ga", 0.1667, 0.1667, 0.1624], ["Ga", 0.3333, 0.5, 0.1624], ["Ga", 0.5, 0.8333, 0.1624], ["Ga", 0.5, 0.3333, 0.1624], ["Ga", 0.6667, 0.6667, 0.1624], ["Ga", 0.8333, 1.0, 0.1624], ["Ga", 0.6667, 0.1667, 0.1624], ["Ga", 0.8333, 0.5, 0.1624], ["Ga", 0.0, 0.8333, 0.1624], ["Ga", 1.0, 0.3333, 0.1624], ["N", 0.0, 0.5, 0.1758], ["N", 0.1667, 0.8333, 0.1758], ["N", 0.0, 0.0, 0.1758], ["N", 0.1667, 0.3333, 0.1758], ["N", 0.3333, 0.6667, 0.1758], ["N", 0.3333, 0.1667, 0.1758], ["N", 0.5, 0.5, 0.1758], ["N", 0.6667, 0.8333, 0.1758], ["N", 0.5, 0.0, 0.1758], ["N", 0.6667, 0.3333, 0.1758], ["N", 0.8333, 0.6667, 0.1758], ["N", 0.8333, 0.1667, 0.1758], ["Ga", 0.0, 0.5, 0.2166], ["Ga", 0.1667, 0.8333, 0.2166], ["Ga", 0.0, 0.0, 0.2166], ["Ga", 0.1667, 0.3333, 0.2166], ["Ga", 0.3333, 0.6667, 0.2166], ["Ga", 0.3333, 0.1667, 0.2166], ["Ga", 0.5, 0.5, 0.2166], ["Ga", 0.6667, 0.8333, 0.2166], ["Ga", 0.5, 0.0, 0.2166], ["Ga", 0.6667, 0.3333, 0.2166], ["Ga", 0.8333, 0.6667, 0.2166], ["Ga", 0.8333, 0.1667, 0.2166], ["N", 0.1667, 0.6667, 0.2299], ["N", 0.3333, 1.0, 0.2299], ["N", 0.1667, 0.1667, 0.2299], ["N", 0.3333, 0.5, 0.2299], ["N", 0.5, 0.8333, 0.2299], ["N", 0.5, 0.3333, 0.2299], ["N", 0.6667, 0.6667, 0.2299], ["N", 0.8333, 1.0, 0.2299], ["N", 0.6667, 0.1667, 0.2299], ["N", 0.8333, 0.5, 0.2299], ["N", 0.0, 0.8333, 0.2299], ["N", 1.0, 0.3333, 0.2299], ["H", 0.3333, 1.0, 0.2512], ["H", 0.1667, 0.1667, 0.2512], ["H", 0.3333, 0.5, 0.2512], ["H", 0.5, 0.8333, 0.2512], ["H", 0.6667, 0.6667, 0.2512], ["H", 0.6667, 0.1667, 0.2512], ["H", 0.8333, 0.5, 0.2512], ["H", 0.0, 0.8333, 0.2512], ["H", 1.0, 0.3333, 0.2512], ["O", 0.847, 0.197, 0.6244], ["O", 0.6968, 0.3998, 0.737], ["O", 0.0042, 0.5207, 0.6234], ["O", 0.1609, 0.3063, 0.6228], ["O", 0.4928, 0.9707, 0.9042], ["O", 0.112, 0.0638, 0.838], ["Y", 0.8843, 0.5627, 0.6547], ["Y", 0.1743, 0.1311, 0.8811], ["O", 0.9376, 0.3929, 0.8366], ["Y", 0.188, 0.6274, 0.7031], ["O", 0.5765, 0.2266, 0.6842], ["O", 0.8237, 0.8684, 0.8295], ["Y", 0.8402, 0.0066, 0.9335], ["O", 0.0931, 0.7498, 0.672], ["O", 0.3497, 0.1688, 0.9606], ["O", 0.755, 0.1181, 0.8042], ["O", 0.2475, 0.509, 0.6733], ["Y", 0.026, 0.849, 0.8156], ["O", 0.6333, 0.5993, 0.8532], ["Y", 0.7944, 0.2995, 0.873], ["Y", 0.1372, 0.1296, 0.6495], ["O", 0.3748, 0.7434, 0.7336], ["O", 0.8692, 0.7319, 0.7257], ["Y", 0.5382, 0.3868, 0.8732], ["Y", 0.6508, 0.6533, 0.8087], ["Y", 0.4513, 0.233, 0.7198], ["O", 0.4761, 0.5031, 0.9059], ["Y", 0.0719, 0.8676, 0.7081], ["O", 0.3252, 0.1506, 0.626], ["O", 0.9909, 0.7266, 0.8515], ["Y", 0.3051, 0.5019, 0.8817], ["O", 0.4997, 0.5019, 0.963], ["O", 0.3316, 0.2441, 0.6827], ["O", 0.1805, 0.4719, 0.7339], ["O", 0.4666, 0.4601, 0.7909], ["O", 0.106, 0.7179, 0.7342], ["O", 0.6366, 0.8209, 0.6228], ["O", 0.8451, 0.6729, 0.7916], ["O", 0.9474, 0.4522, 0.7796], ["Y", 0.3225, 0.8124, 0.934], ["Y", 0.659, 0.1413, 0.647], ["Y", 0.7668, 0.2811, 0.7116], ["O", 0.5571, 0.7616, 0.7855], ["O", 0.6827, 0.8257, 0.9007], ["O", 0.484, 0.5007, 0.6253], ["Y", 0.5068, 0.1545, 0.9322], ["O", 0.0566, 0.193, 0.7969], ["Y", 0.0918, 0.6505, 0.8813], ["O", 0.3758, 0.8049, 0.6747], ["O", 0.3707, 0.2031, 0.9022], ["O", 0.1738, 0.8297, 0.907], ["O", 0.9689, 0.9446, 0.6794], ["O", 0.1735, 0.7886, 0.7955], ["Y", 0.0421, 0.371, 0.6484], ["Y", 0.1183, 0.5739, 0.8133], ["O", 0.8703, 0.1904, 0.9561], ["Y", 0.827, 0.771, 0.8728], ["Y", 0.5488, 0.8926, 0.7052], ["O", 0.9802, 0.9651, 0.9018], ["Y", 0.6723, 0.9784, 0.7671], ["O", 0.7076, 0.8784, 0.7305], ["Y", 0.9011, 0.0622, 0.709], ["O", 0.6911, 0.5467, 0.673], ["O", 0.8369, 0.1782, 0.7414], ["O", 0.647, 0.3112, 0.8432], ["O", 0.1724, 0.8215, 0.9628], ["Y", 0.3029, 0.8739, 0.7557], ["O", 0.657, 0.3172, 0.9614], ["Y", 0.6433, 0.658, 0.9346], ["O", 0.045, 0.2216, 0.6774], ["Y", 0.2778, 0.8435, 0.642], ["O", 0.2441, 0.6026, 0.9151], ["O", 0.9381, 0.4368, 0.6844], ["O", 0.6611, 0.3289, 0.9036], ["Y", 0.3919, 0.578, 0.7611], ["O", 0.1601, 0.3042, 0.904], ["O", 0.3084, 0.6926, 0.6202], ["Y", 0.5085, 0.3484, 0.6516], ["O", 0.2385, 0.623, 0.854], ["O", 0.2737, 0.021, 0.7299], ["O", 0.9784, 0.9807, 0.6219], ["O", 0.8485, 0.684, 0.6229], ["O", 0.1911, 0.3565, 0.9636], ["Y", 0.4411, 0.6532, 0.6482], ["O", 0.4495, 0.4643, 0.7263], ["Y", 0.3378, 0.3321, 0.9378], ["Y", 0.0209, 0.8368, 0.9362], ["O", 0.4828, 0.9821, 0.9607], ["O", 0.7858, 0.0968, 0.8694], ["O", 0.532, 0.0273, 0.7444], ["O", 0.4806, 0.997, 0.6231], ["O", 0.7272, 0.0849, 0.6859], ["Y", 0.7665, 0.3176, 0.8064], ["O", 0.2244, 0.4781, 0.7933], ["O", 0.6105, 0.7535, 0.6794], ["O", 0.3252, 0.345, 0.8548], ["O", 0.6718, 0.3361, 0.6266], ["O", 0.8272, 0.6629, 0.9612], ["Y", 0.8005, 0.8206, 0.6473], ["O", 0.9901, 0.9896, 0.9602], ["O", 0.9946, 0.5063, 0.9615], ["O", 0.0901, 0.181, 0.7333], ["O", 0.9502, 0.449, 0.9024], ["Y", 0.659, 0.6377, 0.7107], ["Y", 0.5898, 0.9122, 0.8754], ["Y", 0.2728, 0.3156, 0.8114], ["O", 0.8309, 0.6556, 0.909], ["Y", 0.0645, 0.3939, 0.9353], ["O", 0.6771, 0.8397, 0.9596], ["Y", 0.9088, 0.0917, 0.8299], ["Y", 0.2309, 0.3489, 0.7051], ["Y", 0.0351, 0.3081, 0.7627], ["Y", 0.815, 0.4779, 0.9358], ["Y", 0.8925, 0.5927, 0.7547]]}, "structure_after_r2scan": {"lattice_angstrom": [[9.567, 5.524, 0.0], [-9.567, 5.524, 0.0], [0.0, 0.0, 47.967]], "sites_fractional": [["Ga", 0.9972, 0.5014, 0.5859], ["Ga", 0.1616, 0.8335, 0.5748], ["Ga", 0.9956, 0.0003, 0.5845], ["Ga", 0.1675, 0.331, 0.5853], ["Ga", 0.3298, 0.6681, 0.5832], ["Ga", 0.3312, 0.1663, 0.5874], ["Ga", 0.4982, 0.5015, 0.5868], ["Ga", 0.6615, 0.8334, 0.5852], ["Ga", 0.4986, 0.9984, 0.5851], ["Ga", 0.6675, 0.3342, 0.5873], ["Ga", 0.8308, 0.666, 0.5855], ["Ga", 0.8372, 0.171, 0.5867], ["N", 0.1616, 0.6655, 0.57], ["N", 0.3322, 0.0012, 0.5715], ["N", 0.1663, 0.164, 0.5715], ["N", 0.3322, 0.501, 0.5719], ["N", 0.497, 0.834, 0.5706], ["N", 0.4991, 0.3331, 0.5733], ["N", 0.6647, 0.6666, 0.572], ["N", 0.8295, 0.0017, 0.5718], ["N", 0.6662, 0.1673, 0.5728], ["N", 0.8306, 0.4994, 0.5721], ["N", 0.9946, 0.833, 0.5703], ["N", 0.0021, 0.3369, 0.572], ["Ga", 0.1658, 0.6636, 0.5294], ["Ga", 0.3364, 0.0035, 0.5301], ["Ga", 0.1671, 0.1666, 0.5312], ["Ga", 0.3335, 0.4993, 0.5312], ["Ga", 0.5005, 0.8339, 0.5306], ["Ga", 0.5006, 0.3339, 0.5321], ["Ga", 0.6657, 0.6663, 0.5315], ["Ga", 0.8322, 0.0007, 0.5313], ["Ga", 0.6677, 0.1677, 0.5318], ["Ga", 0.8325, 0.4994, 0.5315], ["Ga", 0.9961, 0.8332, 0.5295], ["Ga", 0.0003, 0.3333, 0.5315], ["N", 0.0, 0.5, 0.5174], ["N", 0.1667, 0.8333, 0.5174], ["N", 0.0, 0.0, 0.5174], ["N", 0.1667, 0.3333, 0.5174], ["N", 0.3333, 0.6667, 0.5174], ["N", 0.3333, 0.1667, 0.5174], ["N", 0.5, 0.5, 0.5174], ["N", 0.6667, 0.8333, 0.5174], ["N", 0.5, 0.0, 0.5174], ["N", 0.6667, 0.3333, 0.5174], ["N", 0.8333, 0.6667, 0.5174], ["N", 0.8333, 0.1667, 0.5174], ["Ga", 0.0, 0.5, 0.4766], ["Ga", 0.1667, 0.8333, 0.4766], ["Ga", 0.0, 0.0, 0.4766], ["Ga", 0.1667, 0.3333, 0.4766], ["Ga", 0.3333, 0.6667, 0.4766], ["Ga", 0.3333, 0.1667, 0.4766], ["Ga", 0.5, 0.5, 0.4766], ["Ga", 0.6667, 0.8333, 0.4766], ["Ga", 0.5, 0.0, 0.4766], ["Ga", 0.6667, 0.3333, 0.4766], ["Ga", 0.8333, 0.6667, 0.4766], ["Ga", 0.8333, 0.1667, 0.4766], ["N", 0.1667, 0.6667, 0.4633], ["N", 0.3333, 1.0, 0.4633], ["N", 0.1667, 0.1667, 0.4633], ["N", 0.3333, 0.5, 0.4633], ["N", 0.5, 0.8333, 0.4633], ["N", 0.5, 0.3333, 0.4633], ["N", 0.6667, 0.6667, 0.4633], ["N", 0.8333, 1.0, 0.4633], ["N", 0.6667, 0.1667, 0.4633], ["N", 0.8333, 0.5, 0.4633], ["N", 0.0, 0.8333, 0.4633], ["N", 1.0, 0.3333, 0.4633], ["Ga", 0.1667, 0.6667, 0.4225], ["Ga", 0.3333, 1.0, 0.4225], ["Ga", 0.1667, 0.1667, 0.4225], ["Ga", 0.3333, 0.5, 0.4225], ["Ga", 0.5, 0.8333, 0.4225], ["Ga", 0.5, 0.3333, 0.4225], ["Ga", 0.6667, 0.6667, 0.4225], ["Ga", 0.8333, 1.0, 0.4225], ["Ga", 0.6667, 0.1667, 0.4225], ["Ga", 0.8333, 0.5, 0.4225], ["Ga", 0.0, 0.8333, 0.4225], ["Ga", 1.0, 0.3333, 0.4225], ["N", 0.0, 0.5, 0.4092], ["N", 0.1667, 0.8333, 0.4092], ["N", 0.0, 0.0, 0.4092], ["N", 0.1667, 0.3333, 0.4092], ["N", 0.3333, 0.6667, 0.4092], ["N", 0.3333, 0.1667, 0.4092], ["N", 0.5, 0.5, 0.4092], ["N", 0.6667, 0.8333, 0.4092], ["N", 0.5, 0.0, 0.4092], ["N", 0.6667, 0.3333, 0.4092], ["N", 0.8333, 0.6667, 0.4092], ["N", 0.8333, 0.1667, 0.4092], ["Ga", 0.0, 0.5, 0.3684], ["Ga", 0.1667, 0.8333, 0.3684], ["Ga", 0.0, 0.0, 0.3684], ["Ga", 0.1667, 0.3333, 0.3684], ["Ga", 0.3333, 0.6667, 0.3684], ["Ga", 0.3333, 0.1667, 0.3684], ["Ga", 0.5, 0.5, 0.3684], ["Ga", 0.6667, 0.8333, 0.3684], ["Ga", 0.5, 0.0, 0.3684], ["Ga", 0.6667, 0.3333, 0.3684], ["Ga", 0.8333, 0.6667, 0.3684], ["Ga", 0.8333, 0.1667, 0.3684], ["N", 0.1667, 0.6667, 0.355], ["N", 0.3333, 1.0, 0.355], ["N", 0.1667, 0.1667, 0.355], ["N", 0.3333, 0.5, 0.355], ["N", 0.5, 0.8333, 0.355], ["N", 0.5, 0.3333, 0.355], ["N", 0.6667, 0.6667, 0.355], ["N", 0.8333, 1.0, 0.355], ["N", 0.6667, 0.1667, 0.355], ["N", 0.8333, 0.5, 0.355], ["N", 0.0, 0.8333, 0.355], ["N", 1.0, 0.3333, 0.355], ["H", 0.3333, 1.0, 0.3337], ["H", 0.1667, 0.1667, 0.3337], ["H", 0.3333, 0.5, 0.3337], ["H", 0.5, 0.8333, 0.3337], ["H", 0.6667, 0.6667, 0.3337], ["H", 0.6667, 0.1667, 0.3337], ["H", 0.8333, 0.5, 0.3337], ["H", 0.0, 0.8333, 0.3337], ["H", 1.0, 0.3333, 0.3337], ["Ga", 0.9984, 0.5009, 0.9998], ["Ga", 0.17, 0.8356, 0.0005], ["Ga", 0.0008, 0.0005, 0.9989], ["Ga", 0.1681, 0.3335, 0.0013], ["Ga", 0.3347, 0.6652, 0.0085], ["Ga", 0.336, 0.1655, 0.999], ["Ga", 0.5036, 0.5004, 0.001], ["Ga", 0.6712, 0.8357, 0.9984], ["Ga", 0.4994, 0.0001, 0.9984], ["Ga", 0.6643, 0.3304, 0.9995], ["Ga", 0.8333, 0.6665, 0.9999], ["Ga", 0.8385, 0.172, 0.9958], ["N", 0.1668, 0.6658, 0.014], ["N", 0.3357, 0.0008, 0.0138], ["N", 0.1682, 0.1656, 0.0129], ["N", 0.3361, 0.4993, 0.0149], ["N", 0.5033, 0.8342, 0.0129], ["N", 0.5003, 0.3326, 0.0138], ["N", 0.6687, 0.6699, 0.0135], ["N", 0.8352, 0.0046, 0.012], ["N", 0.6698, 0.1647, 0.0119], ["N", 0.8317, 0.499, 0.0133], ["N", 0.0011, 0.8337, 0.0131], ["N", 0.0005, 0.3346, 0.0129], ["Ga", 0.1643, 0.6664, 0.055], ["Ga", 0.3341, 0.0009, 0.0539], ["Ga", 0.1669, 0.1655, 0.0536], ["Ga", 0.3338, 0.4978, 0.0555], ["Ga", 0.5033, 0.8364, 0.0545], ["Ga", 0.5001, 0.3326, 0.054], ["Ga", 0.6674, 0.6676, 0.0539], ["Ga", 0.8341, 0.0018, 0.0529], ["Ga", 0.6681, 0.1667, 0.0529], ["Ga", 0.8323, 0.4997, 0.0538], ["Ga", 0.9996, 0.8336, 0.0537], ["Ga", 0.9988, 0.3326, 0.0535], ["N", 0.0, 0.5, 0.0675], ["N", 0.1667, 0.8333, 0.0675], ["N", 0.0, 0.0, 0.0675], ["N", 0.1667, 0.3333, 0.0675], ["N", 0.3333, 0.6667, 0.0675], ["N", 0.3333, 0.1667, 0.0675], ["N", 0.5, 0.5, 0.0675], ["N", 0.6667, 0.8333, 0.0675], ["N", 0.5, 0.0, 0.0675], ["N", 0.6667, 0.3333, 0.0675], ["N", 0.8333, 0.6667, 0.0675], ["N", 0.8333, 0.1667, 0.0675], ["Ga", 0.0, 0.5, 0.1083], ["Ga", 0.1667, 0.8333, 0.1083], ["Ga", 0.0, 0.0, 0.1083], ["Ga", 0.1667, 0.3333, 0.1083], ["Ga", 0.3333, 0.6667, 0.1083], ["Ga", 0.3333, 0.1667, 0.1083], ["Ga", 0.5, 0.5, 0.1083], ["Ga", 0.6667, 0.8333, 0.1083], ["Ga", 0.5, 0.0, 0.1083], ["Ga", 0.6667, 0.3333, 0.1083], ["Ga", 0.8333, 0.6667, 0.1083], ["Ga", 0.8333, 0.1667, 0.1083], ["N", 0.1667, 0.6667, 0.1216], ["N", 0.3333, 1.0, 0.1216], ["N", 0.1667, 0.1667, 0.1216], ["N", 0.3333, 0.5, 0.1216], ["N", 0.5, 0.8333, 0.1216], ["N", 0.5, 0.3333, 0.1216], ["N", 0.6667, 0.6667, 0.1216], ["N", 0.8333, 1.0, 0.1216], ["N", 0.6667, 0.1667, 0.1216], ["N", 0.8333, 0.5, 0.1216], ["N", 0.0, 0.8333, 0.1216], ["N", 1.0, 0.3333, 0.1216], ["Ga", 0.1667, 0.6667, 0.1624], ["Ga", 0.3333, 1.0, 0.1624], ["Ga", 0.1667, 0.1667, 0.1624], ["Ga", 0.3333, 0.5, 0.1624], ["Ga", 0.5, 0.8333, 0.1624], ["Ga", 0.5, 0.3333, 0.1624], ["Ga", 0.6667, 0.6667, 0.1624], ["Ga", 0.8333, 1.0, 0.1624], ["Ga", 0.6667, 0.1667, 0.1624], ["Ga", 0.8333, 0.5, 0.1624], ["Ga", 0.0, 0.8333, 0.1624], ["Ga", 1.0, 0.3333, 0.1624], ["N", 0.0, 0.5, 0.1758], ["N", 0.1667, 0.8333, 0.1758], ["N", 0.0, 0.0, 0.1758], ["N", 0.1667, 0.3333, 0.1758], ["N", 0.3333, 0.6667, 0.1758], ["N", 0.3333, 0.1667, 0.1758], ["N", 0.5, 0.5, 0.1758], ["N", 0.6667, 0.8333, 0.1758], ["N", 0.5, 0.0, 0.1758], ["N", 0.6667, 0.3333, 0.1758], ["N", 0.8333, 0.6667, 0.1758], ["N", 0.8333, 0.1667, 0.1758], ["Ga", 0.0, 0.5, 0.2166], ["Ga", 0.1667, 0.8333, 0.2166], ["Ga", 0.0, 0.0, 0.2166], ["Ga", 0.1667, 0.3333, 0.2166], ["Ga", 0.3333, 0.6667, 0.2166], ["Ga", 0.3333, 0.1667, 0.2166], ["Ga", 0.5, 0.5, 0.2166], ["Ga", 0.6667, 0.8333, 0.2166], ["Ga", 0.5, 0.0, 0.2166], ["Ga", 0.6667, 0.3333, 0.2166], ["Ga", 0.8333, 0.6667, 0.2166], ["Ga", 0.8333, 0.1667, 0.2166], ["N", 0.1667, 0.6667, 0.2299], ["N", 0.3333, 1.0, 0.2299], ["N", 0.1667, 0.1667, 0.2299], ["N", 0.3333, 0.5, 0.2299], ["N", 0.5, 0.8333, 0.2299], ["N", 0.5, 0.3333, 0.2299], ["N", 0.6667, 0.6667, 0.2299], ["N", 0.8333, 1.0, 0.2299], ["N", 0.6667, 0.1667, 0.2299], ["N", 0.8333, 0.5, 0.2299], ["N", 0.0, 0.8333, 0.2299], ["N", 1.0, 0.3333, 0.2299], ["H", 0.3333, 1.0, 0.2512], ["H", 0.1667, 0.1667, 0.2512], ["H", 0.3333, 0.5, 0.2512], ["H", 0.5, 0.8333, 0.2512], ["H", 0.6667, 0.6667, 0.2512], ["H", 0.6667, 0.1667, 0.2512], ["H", 0.8333, 0.5, 0.2512], ["H", 0.0, 0.8333, 0.2512], ["H", 1.0, 0.3333, 0.2512], ["O", 0.8488, 0.1959, 0.6248], ["O", 0.7006, 0.3971, 0.7372], ["O", 0.0059, 0.5216, 0.6238], ["O", 0.164, 0.3079, 0.6229], ["O", 0.4898, 0.9701, 0.9042], ["O", 0.109, 0.059, 0.8389], ["Y", 0.887, 0.5633, 0.6554], ["Y", 0.174, 0.1305, 0.8816], ["O", 0.9384, 0.399, 0.8373], ["Y", 0.193, 0.6271, 0.7035], ["O", 0.5824, 0.2281, 0.684], ["O", 0.823, 0.8655, 0.8293], ["Y", 0.8407, 0.0067, 0.9337], ["O", 0.0968, 0.7484, 0.6723], ["O", 0.3494, 0.1707, 0.9609], ["O", 0.7569, 0.1179, 0.8046], ["O", 0.2511, 0.508, 0.6736], ["Y", 0.0259, 0.8471, 0.8159], ["O", 0.6338, 0.5992, 0.8538], ["Y", 0.7936, 0.2996, 0.8731], ["Y", 0.1417, 0.1308, 0.6493], ["O", 0.3773, 0.7403, 0.7338], ["O", 0.8749, 0.7292, 0.7251], ["Y", 0.5374, 0.3862, 0.8734], ["Y", 0.6526, 0.6503, 0.8091], ["Y", 0.4581, 0.2386, 0.7192], ["O", 0.4749, 0.5023, 0.9061], ["Y", 0.0787, 0.8692, 0.708], ["O", 0.3288, 0.1545, 0.6258], ["O", 0.9903, 0.7276, 0.8522], ["Y", 0.3048, 0.5012, 0.8819], ["O", 0.4993, 0.5038, 0.9632], ["O", 0.336, 0.2458, 0.6824], ["O", 0.1836, 0.4698, 0.7342], ["O", 0.4673, 0.4574, 0.7917], ["O", 0.1116, 0.7198, 0.7345], ["O", 0.6395, 0.8209, 0.623], ["O", 0.8467, 0.6689, 0.7919], ["O", 0.9506, 0.451, 0.7799], ["Y", 0.3201, 0.8121, 0.9339], ["Y", 0.6598, 0.1389, 0.6472], ["Y", 0.7707, 0.2797, 0.7115], ["O", 0.5613, 0.7577, 0.7851], ["O", 0.6825, 0.8275, 0.9011], ["O", 0.4877, 0.5007, 0.6252], ["Y", 0.5054, 0.1544, 0.9324], ["O", 0.0565, 0.192, 0.7976], ["Y", 0.0906, 0.6483, 0.8809], ["O", 0.3792, 0.8032, 0.6751], ["O", 0.3702, 0.2033, 0.9028], ["O", 0.1695, 0.8257, 0.9071], ["O", 0.9743, 0.9452, 0.6795], ["O", 0.1763, 0.7897, 0.7958], ["Y", 0.0454, 0.372, 0.6486], ["Y", 0.1211, 0.574, 0.8131], ["O", 0.8702, 0.1894, 0.9565], ["Y", 0.8274, 0.7722, 0.873], ["Y", 0.552, 0.8906, 0.7056], ["O", 0.9797, 0.9649, 0.9023], ["Y", 0.6796, 0.9756, 0.7675], ["O", 0.7136, 0.8766, 0.7303], ["Y", 0.9053, 0.0622, 0.7088], ["O", 0.6917, 0.5442, 0.6732], ["O", 0.8409, 0.1768, 0.7414], ["O", 0.6468, 0.3107, 0.8433], ["O", 0.1715, 0.8221, 0.963], ["Y", 0.3078, 0.874, 0.7559], ["O", 0.6559, 0.3184, 0.9615], ["Y", 0.6423, 0.6582, 0.9345], ["O", 0.0483, 0.2215, 0.6775], ["Y", 0.2789, 0.8359, 0.6422], ["O", 0.2446, 0.6018, 0.9156], ["O", 0.9412, 0.4361, 0.6848], ["O", 0.6599, 0.3281, 0.9038], ["Y", 0.3945, 0.5745, 0.7612], ["O", 0.1591, 0.3038, 0.9044], ["O", 0.3101, 0.6856, 0.6205], ["Y", 0.5121, 0.348, 0.6511], ["O", 0.239, 0.6231, 0.8542], ["O", 0.2834, 0.0227, 0.7296], ["O", 0.9815, 0.9811, 0.622], ["O", 0.8479, 0.682, 0.6232], ["O", 0.1911, 0.3591, 0.9639], ["Y", 0.4453, 0.6506, 0.6485], ["O", 0.4542, 0.4628, 0.7265], ["Y", 0.3371, 0.3333, 0.938], ["Y", 0.0186, 0.8354, 0.9363], ["O", 0.4804, 0.9813, 0.9609], ["O", 0.7846, 0.0967, 0.8696], ["O", 0.5373, 0.0198, 0.7455], ["O", 0.4798, 0.9947, 0.6234], ["O", 0.7291, 0.0832, 0.6862], ["Y", 0.7693, 0.3182, 0.8067], ["O", 0.2266, 0.4768, 0.7936], ["O", 0.6148, 0.7537, 0.6796], ["O", 0.3229, 0.3428, 0.8554], ["O", 0.6737, 0.3333, 0.6265], ["O", 0.8265, 0.6625, 0.9614], ["Y", 0.8043, 0.8222, 0.6474], ["O", 0.9899, 0.9891, 0.9605], ["O", 0.9934, 0.5055, 0.9617], ["O", 0.0941, 0.1791, 0.7336], ["O", 0.9491, 0.4488, 0.9026], ["Y", 0.6638, 0.6388, 0.7108], ["Y", 0.5889, 0.9127, 0.8758], ["Y", 0.273, 0.3143, 0.8118], ["O", 0.8273, 0.655, 0.9093], ["Y", 0.0634, 0.3935, 0.9353], ["O", 0.679, 0.8399, 0.9599], ["Y", 0.9082, 0.0887, 0.8303], ["Y", 0.2337, 0.3474, 0.7051], ["Y", 0.038, 0.3065, 0.763], ["Y", 0.8143, 0.478, 0.9358], ["Y", 0.8968, 0.5916, 0.7546]]}, "definitions": "The barrier for holes is the channel's valence edge less the insulator's, and that for electrons is the insulator's conduction edge less the channel's. By our own rule, the glass's valence edge passes over one filled level for every 20 anions, which in oxides usually puts it 0.2 to 0.7 eV under the highest, and with nitrogen can put it further. Its conduction edge passes over up to as many empty levels that are spread over fewer than ten atoms.", "notes_on_the_results": {"known_limit": "Against 12 measured cases on GaN and SiC, ten of this method's conduction edges were within about 0.8 eV, as often high as low. MgO's was about 3 eV too low, and that of an oxide of Al and Ti 1.5 eV too high. So a change in the barrier for electrons between insulators was no better than predicting none. "}, "run_times": ["r²SCAN and HSE06 on the channel's crystal (4 atoms): 11 s on 16 vCPUs (Intel Xeon).", "melt, quench and vibrations of the glass with PET-MAD, 6 runs (100 atoms): 794 to 1,457 s each on 4 vCPUs (AMD EPYC, Intel Xeon).", "r²SCAN relaxation of the glass in the DFT code, 6 runs (100 atoms): 71 to 793 s each on 16 vCPUs (AMD EPYC, Intel Xeon).", "levels of the glass in the DFT code, once with HSE06 and twice with dielectric-dependent PBE0, 6 runs (100 atoms): 268 to 374 s each on 16 vCPUs (AMD EPYC, Intel Xeon).", "melt and quench of the insulator on the channel with PET-MAD, 10 runs (282 atoms): 665 to 1,709 s each on 16 vCPUs (AMD EPYC, Intel Xeon).", "r²SCAN relaxation of the stack in the DFT code, 10 runs (372 atoms): 448 to 939 s each on 16 vCPUs (AMD EPYC, Intel Xeon)."]}